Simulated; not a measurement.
{"material": "amorphous Al₀.₅Mg₀.₅O₀.₉₁N₀.₂₃ on monolayer WS₂", "family": "amorphous insulators on monolayer channels", "design": {"channel": "WS2", "host": "Mg", "guest": "Al", "share": 0.5, "nitrogen": 0.2}, "what": "one periodic stack of amorphous Al₀.₅Mg₀.₅O₀.₉₁N₀.₂₃ and monolayer WS₂, with two interfaces", "formula": "Al34Mg34W12H8N16O65S24", "method": "A stack is periodic, with one perfect trigonal prismatic sheet of 12 formula units between the two faces of a film of the insulator. The film was melted and quenched alone by the learned potential PET-MAD, with every mass set to 25 u, and four hydrogens on each face, which extra anions balance (two H₂O in an oxide). Restraints kept it within 21 Å, the anions apart, and each hydrogen on an anion near its face. That potential, with D3's dispersion, laid the sheet on the film and set the stack's height. Then r²SCAN+rVV10 relaxed its atoms for up to about eight steps at Γ, and r²SCAN at one other k-point lined up the sheet and the film's middle by the potentials at their atoms. The insulator's edges are medians over 6 cells of the glass alone, which PET-MAD quenched and r²SCAN relaxed. They are from PBE0 with 1/ε∞ of exact exchange, in one snapshot of PET-MAD's zero-point and 300 K vibrations. The sheet is cut from the 2H crystal, as r²SCAN+rVV10 relaxes that. Its edges are the free sheet's in HSE06, each moved as spin–orbit coupling moves r²SCAN's. The code is our DFT code, but for the crystal, the spin–orbit shifts and the glass's ε∞, which are VASP's.", "check_against_measurements": {"summary": "This method failed its check, against 20 barriers for holes by photoemission on MoS₂ and WS₂ of one or more layers. A change of insulator was 1.31 eV off (root mean square), where 0.5 was allowed and predicting no change gives 1.28. The values were 1.0 eV off, and the worst, one each of TiO₂ and ZnO, 2.5 eV. Three changes of channel on silica were 0.95 eV off, against 0.57. Six conduction edges by internal photoemission were from 0.4 eV too low to 1.4 eV too high. These figures are from before hydrogen was tethered to the anions in the melt. The channel's gap, which the barrier for electrons subtracts, is unchecked, as are the density, the permittivity and the bonds.", "properties": {}}, "caveats": ["The barriers rest on the dipoles of the film's faces, which the potential and the assumed amount of hydrogen set, and the standard errors leave that out. The potential feels no long-range field, and nothing keeps a film unpolarised. So a stack's barriers are for the film's middle, between faces whose own can differ by 2 eV. An insulator that is grown on a sheet may meet it quite differently, and its screening of the sheet's gap isn't included.", "A stack has a gap if r²SCAN gives it over 0.3 eV at its one k-point. The others are averaged in, and the mean is unsound if they are the majority.", "By our own rule, a cell is partly crystallised if its cations' strongest Bragg peak is over half a perfect crystal's. Glassy ones have 0.15 to 0.4 of it, and some lie between.", "The hybrid's gaps of these glasses can miss those of real films by about 2 eV either way. Silica's is 9.9 eV against a measured 8.9 (Afanas'ev and Stesmans, 2000).", "The quick quench leaves defects in some films, such as molecules of water, or silicon with under four anions."], "against_photoemission": "This very pair wasn't compared. In the check's Al₂O₃ on monolayer WS₂, the barrier for holes is 0.32 eV above one group's measured value. Nitrogen moves the valence edge, and this design may miss by another amount.", "this_stack": {"electron_barrier_ev": 2.338, "hole_barrier_ev": 0.597, "r2scan_gap_at_one_k_point_ev": 0.288}, "mean_of_all_stacks": {"electron_barrier_ev": 2.259, "hole_barrier_ev": 0.674, "percent_with_a_gap": 93.75}, "partly_crystallised": false, "strongest_bragg_peak_of_the_cations": 0.175, "closest_pair_across_without_hydrogen": {"atoms": "S–O", "angstrom": 3.07}, "hydrogens_on_no_anion": 0, "oxygens_with_two_or_more_hydrogens": 0, "quench_ps": 15.0, "structure_from_learned_potential": {"lattice_angstrom": [[10.97, 0.0, 0.0], [-5.485, 9.5, 0.0], [0.0, 0.0, 25.65]], "sites_fractional": [["W", 0.1997, 0.6627, 0.0561], ["S", 0.8662, 0.3298, 0.9953], ["S", 0.8671, 0.3312, 0.1178], ["W", 0.3662, 0.9967, 0.0568], ["S", 0.0335, 0.6643, 0.9956], ["S", 0.033, 0.6624, 0.1172], ["W", 0.1997, 0.163, 0.0567], ["S", 0.8673, 0.8319, 0.996], ["S", 0.8652, 0.8289, 0.1178], ["W", 0.3656, 0.4958, 0.0549], ["S", 0.0327, 0.1626, 0.9961], ["S", 0.0355, 0.1659, 0.1184], ["W", 0.5335, 0.8299, 0.0568], ["S", 0.1989, 0.4967, 0.9946], ["S", 0.201, 0.4963, 0.1158], ["W", 0.5339, 0.3301, 0.0556], ["S", 0.1993, 0.9961, 0.996], ["S", 0.1998, 0.9968, 0.118], ["W", 0.7005, 0.6629, 0.0561], ["S", 0.3657, 0.3287, 0.9946], ["S", 0.3681, 0.3313, 0.1158], ["W", 0.8682, 0.9976, 0.0578], ["S", 0.534, 0.6645, 0.9951], ["S", 0.5318, 0.6603, 0.1158], ["W", 0.7001, 0.1651, 0.0568], ["S", 0.368, 0.8304, 0.9962], ["S", 0.3658, 0.8292, 0.1174], ["W", 0.8661, 0.4962, 0.0562], ["S", 0.5324, 0.1618, 0.9952], ["S", 0.5328, 0.1641, 0.1173], ["W", 0.033, 0.8303, 0.057], ["S", 0.7003, 0.4971, 0.9949], ["S", 0.6995, 0.4962, 0.117], ["W", 0.0329, 0.3302, 0.0564], ["S", 0.7025, 0.9984, 0.9976], ["S", 0.7, 0.9981, 0.1173], ["O", 0.7781, 0.3075, 0.7499], ["Al", 0.5101, 0.8466, 0.6387], ["Al", 0.2271, 0.0126, 0.397], ["Al", 0.9261, 0.3352, 0.7146], ["Al", 0.1829, 0.776, 0.3369], ["Al", 0.0794, 0.1144, 0.6658], ["O", 0.3379, 0.2136, 0.8436], ["Al", 0.8879, 0.5199, 0.3458], ["O", 0.0116, 0.2221, 0.5103], ["Mg", 0.4433, 0.5885, 0.4854], ["O", 0.8583, 0.123, 0.2304], ["O", 0.954, 0.5819, 0.4096], ["Mg", 0.8296, 0.7835, 0.54], ["Mg", 0.7075, 0.5471, 0.637], ["Mg", 0.4015, 0.2949, 0.6761], ["Mg", 0.2291, 0.6579, 0.5603], ["O", 0.8283, 0.3239, 0.5587], ["Mg", 0.9701, 0.981, 0.3407], ["O", 0.8352, 0.5897, 0.7356], ["O", 0.9392, 0.0528, 0.7123], ["O", 0.2432, 0.9545, 0.4599], ["Mg", 0.4153, 0.9006, 0.432], ["O", 0.6954, 0.1957, 0.4402], ["N", 0.5986, 0.665, 0.7874], ["Al", 0.1526, 0.5255, 0.2824], ["Mg", 0.0659, 0.2166, 0.2368], ["Al", 0.0679, 0.1304, 0.5531], ["O", 0.2471, 0.2432, 0.5617], ["O", 0.0823, 0.4476, 0.5881], ["N", 0.0851, 0.6066, 0.7957], ["Mg", 0.8178, 0.2216, 0.2878], ["Al", 0.2203, 0.4033, 0.7247], ["O", 0.8532, 0.2357, 0.6565], ["O", 0.011, 0.351, 0.4109], ["Mg", 0.1294, 0.0024, 0.837], ["N", 0.0249, 0.5108, 0.6814], ["N", 0.5586, 0.8339, 0.3934], ["Mg", 0.1167, 0.909, 0.2674], ["O", 0.4251, 0.8204, 0.8032], ["O", 0.5896, 0.5642, 0.2688], ["Mg", 0.2571, 0.9846, 0.7147], ["Al", 0.7585, 0.7096, 0.286], ["Al", 0.7099, 0.9632, 0.2483], ["O", 0.6041, 0.8798, 0.8878], ["N", 0.2867, 0.8817, 0.2799], ["N", 0.3428, 0.6205, 0.3019], ["Al", 0.5297, 0.4809, 0.7675], ["O", 0.1527, 0.7755, 0.7012], ["Mg", 0.3982, 0.9767, 0.5517], ["Mg", 0.2265, 0.3911, 0.6008], ["O", 0.575, 0.4672, 0.7005], ["O", 0.85, 0.1152, 0.3635], ["O", 0.1534, 0.0068, 0.6592], ["Mg", 0.2341, 0.8008, 0.8105], ["O", 0.4442, 0.1994, 0.3008], ["Mg", 0.4697, 0.9398, 0.8677], ["O", 0.0222, 0.9787, 0.5166], ["O", 0.1872, 0.604, 0.2196], ["Al", 0.0763, 0.4474, 0.8176], ["Al", 0.2146, 0.6537, 0.6835], ["O", 0.6437, 0.6494, 0.4462], ["O", 0.7402, 0.4603, 0.4862], ["O", 0.3236, 0.7485, 0.6298], ["N", 0.7678, 0.8773, 0.2996], ["O", 0.2869, 0.3869, 0.2277], ["Al", 0.6126, 0.4789, 0.4533], ["O", 0.7438, 0.9472, 0.4844], ["Mg", 0.5389, 0.7167, 0.7193], ["O", 0.4073, 0.0361, 0.3787], ["Mg", 0.7327, 0.8725, 0.8355], ["Al", 0.4284, 0.3061, 0.5483], ["O", 0.4387, 0.8468, 0.5051], ["O", 0.4354, 0.1679, 0.7215], ["N", 0.1918, 0.1628, 0.3832], ["Mg", 0.7523, 0.2291, 0.8196], ["N", 0.5017, 0.1895, 0.5551], ["O", 0.5894, 0.9158, 0.6997], ["O", 0.3291, 0.5366, 0.4192], ["O", 0.5605, 0.8302, 0.2137], ["Mg", 0.136, 0.5459, 0.4244], ["O", 0.0556, 0.5317, 0.4969], ["O", 0.3154, 0.5951, 0.7206], ["O", 0.2705, 0.8755, 0.8836], ["N", 0.6128, 0.9863, 0.5927], ["N", 0.9105, 0.8478, 0.8412], ["Mg", 0.7982, 0.0396, 0.6526], ["Al", 0.8328, 0.2561, 0.3944], ["Mg", 0.5864, 0.4183, 0.3204], ["Mg", 0.3951, 0.6313, 0.8119], ["N", 0.0903, 0.8718, 0.3545], ["O", 0.7949, 0.6144, 0.3358], ["Al", 0.4462, 0.0337, 0.3055], ["Mg", 0.9208, 0.7498, 0.4018], ["O", 0.3473, 0.5596, 0.5553], ["Mg", 0.6718, 0.2637, 0.5072], ["N", 0.6106, 0.0247, 0.294], ["Al", 0.6105, 0.8954, 0.5321], ["Al", 0.2471, 0.3009, 0.8271], ["O", 0.9693, 0.0786, 0.6096], ["N", 0.2197, 0.3023, 0.6694], ["O", 0.9252, 0.3431, 0.8598], ["Al", 0.9548, 0.1317, 0.7742], ["O", 0.6208, 0.7332, 0.5418], ["N", 0.7705, 0.3326, 0.3414], ["Al", 0.9915, 0.3634, 0.5299], ["N", 0.047, 0.3259, 0.7599], ["Al", 0.2835, 0.2013, 0.3151], ["O", 0.3429, 0.3901, 0.7684], ["Mg", 0.0654, 0.8194, 0.6282], ["Al", 0.3933, 0.6777, 0.3705], ["O", 0.548, 0.7038, 0.644], ["O", 0.2593, 0.9841, 0.7891], ["Al", 0.6949, 0.8242, 0.4316], ["Mg", 0.3741, 0.778, 0.2457], ["O", 0.2654, 0.7325, 0.3896], ["O", 0.7395, 0.389, 0.6504], ["O", 0.5481, 0.3784, 0.3968], ["O", 0.8668, 0.7117, 0.6041], ["Mg", 0.9395, 0.06, 0.4592], ["Mg", 0.3546, 0.3615, 0.408], ["Al", 0.9135, 0.4036, 0.6243], ["O", 0.369, 0.3845, 0.3266], ["Mg", 0.8027, 0.688, 0.7919], ["Al", 0.4336, 0.1712, 0.7955], ["Mg", 0.6523, 0.1963, 0.6102], ["O", 0.5917, 0.3693, 0.7885], ["O", 0.518, 0.4543, 0.5943], ["Mg", 0.0792, 0.2712, 0.3601], ["O", 0.2336, 0.4552, 0.8451], ["Al", 0.92, 0.5664, 0.4767], ["Mg", 0.5805, 0.2219, 0.3869], ["Al", 0.0078, 0.6196, 0.7357], ["O", 0.0822, 0.1473, 0.8189], ["O", 0.9152, 0.7638, 0.2436], ["O", 0.5482, 0.1076, 0.8209], ["Mg", 0.5779, 0.9878, 0.767], ["O", 0.1282, 0.098, 0.2763], ["Al", 0.6821, 0.952, 0.3436], ["Al", 0.4082, 0.5081, 0.2765], ["Al", 0.6949, 0.4001, 0.7257], ["O", 0.0539, 0.342, 0.2917], ["O", 0.7773, 0.0563, 0.7979], ["O", 0.0575, 0.5961, 0.3151], ["O", 0.4494, 0.4028, 0.4873], ["Al", 0.1122, 0.8817, 0.5067], ["O", 0.8708, 0.8983, 0.4087], ["O", 0.183, 0.8349, 0.5603], ["O", 0.9488, 0.7358, 0.4866], ["Al", 0.5081, 0.6084, 0.5874], ["H", 0.1179, 0.6097, 0.1984], ["H", 0.8978, 0.7698, 0.207], ["H", 0.567, 0.7715, 0.187], ["H", 0.3274, 0.3837, 0.1945], ["H", 0.9007, 0.7949, 0.8755], ["H", 0.6359, 0.8887, 0.9232], ["H", 0.2238, 0.8154, 0.9127], ["H", 0.94, 0.3288, 0.8957]]}, "structure_after_r2scan": {"lattice_angstrom": [[10.97, 0.0, 0.0], [-5.485, 9.5, 0.0], [0.0, 0.0, 25.65]], "sites_fractional": [["W", 0.2344, 0.6663, 0.0494], ["S", 0.9011, 0.3328, 0.9888], ["S", 0.9016, 0.3339, 0.1112], ["W", 0.4009, 0.0004, 0.0496], ["S", 0.0676, 0.6666, 0.9882], ["S", 0.0678, 0.667, 0.1103], ["W", 0.2348, 0.1668, 0.0497], ["S", 0.9014, 0.8341, 0.9885], ["S", 0.9015, 0.8332, 0.1108], ["W", 0.4, 0.4988, 0.0493], ["S", 0.0679, 0.1669, 0.9886], ["S", 0.0686, 0.1676, 0.1113], ["W", 0.5684, 0.8338, 0.0499], ["S", 0.2341, 0.4997, 0.9879], ["S", 0.235, 0.5006, 0.1106], ["W", 0.5682, 0.3334, 0.0493], ["S", 0.2348, 0.0009, 0.9882], ["S", 0.2345, 0.0001, 0.111], ["W", 0.7355, 0.6661, 0.0496], ["S", 0.4009, 0.3327, 0.988], ["S", 0.4018, 0.3333, 0.1105], ["W", 0.9015, 0.0005, 0.05], ["S", 0.5683, 0.6657, 0.9888], ["S", 0.5677, 0.665, 0.1102], ["W", 0.7348, 0.1667, 0.0501], ["S", 0.4019, 0.834, 0.989], ["S", 0.4002, 0.8332, 0.1106], ["W", 0.901, 0.4997, 0.0495], ["S", 0.5682, 0.1663, 0.9883], ["S", 0.5678, 0.1668, 0.111], ["W", 0.0684, 0.8341, 0.0494], ["S", 0.7349, 0.4999, 0.988], ["S", 0.7347, 0.4995, 0.1108], ["W", 0.0683, 0.334, 0.0498], ["S", 0.7359, 0.0011, 0.9888], ["S", 0.7348, 0.0002, 0.1109], ["O", 0.7695, 0.3039, 0.7525], ["Al", 0.5014, 0.8527, 0.6411], ["Al", 0.2167, 0.0118, 0.3966], ["Al", 0.9232, 0.3397, 0.7181], ["Al", 0.1729, 0.7733, 0.3373], ["Al", 0.0735, 0.1116, 0.6706], ["O", 0.3337, 0.2195, 0.8484], ["Al", 0.8786, 0.5178, 0.3459], ["O", 0.9969, 0.2193, 0.5151], ["Mg", 0.4311, 0.5861, 0.4892], ["O", 0.8518, 0.1235, 0.2288], ["O", 0.9445, 0.579, 0.4097], ["Mg", 0.8095, 0.7744, 0.5373], ["Mg", 0.6958, 0.544, 0.6375], ["Mg", 0.398, 0.2961, 0.6778], ["Mg", 0.219, 0.6608, 0.5631], ["O", 0.8164, 0.3242, 0.5623], ["Mg", 0.9608, 0.9808, 0.3423], ["O", 0.8283, 0.5878, 0.74], ["O", 0.9384, 0.056, 0.7192], ["O", 0.2308, 0.9531, 0.4593], ["Mg", 0.4027, 0.8986, 0.433], ["O", 0.6866, 0.1947, 0.4415], ["N", 0.5952, 0.668, 0.7909], ["Al", 0.1467, 0.5269, 0.2822], ["Mg", 0.0587, 0.2163, 0.2384], ["Al", 0.0555, 0.1272, 0.5567], ["O", 0.2346, 0.2424, 0.5635], ["O", 0.0714, 0.4496, 0.5915], ["N", 0.0633, 0.602, 0.806], ["Mg", 0.8076, 0.2191, 0.2888], ["Al", 0.2179, 0.4042, 0.7266], ["O", 0.853, 0.2391, 0.6603], ["O", 0.0008, 0.3471, 0.4119], ["Mg", 0.1246, 0.0146, 0.8375], ["N", 0.0153, 0.5171, 0.6851], ["N", 0.5498, 0.8321, 0.393], ["Mg", 0.1063, 0.907, 0.2696], ["O", 0.4292, 0.8275, 0.7966], ["O", 0.5822, 0.563, 0.2674], ["Mg", 0.2568, 0.9868, 0.7179], ["Al", 0.7503, 0.7078, 0.286], ["Al", 0.7041, 0.9628, 0.2474], ["O", 0.5602, 0.827, 0.8823], ["N", 0.2776, 0.8792, 0.2799], ["N", 0.3362, 0.619, 0.3027], ["Al", 0.5235, 0.4856, 0.7685], ["O", 0.1629, 0.7764, 0.7185], ["Mg", 0.3892, 0.9768, 0.5548], ["Mg", 0.2147, 0.3896, 0.604], ["O", 0.5692, 0.4671, 0.7027], ["O", 0.8385, 0.1154, 0.361], ["O", 0.1417, 0.9976, 0.6644], ["Mg", 0.2293, 0.7998, 0.8036], ["O", 0.4353, 0.1986, 0.2999], ["Mg", 0.4625, 0.9373, 0.8635], ["O", 0.0101, 0.9769, 0.5189], ["O", 0.1853, 0.605, 0.2184], ["Al", 0.0804, 0.4534, 0.8218], ["Al", 0.206, 0.6562, 0.686], ["O", 0.6369, 0.6508, 0.4497], ["O", 0.73, 0.4587, 0.4872], ["O", 0.3126, 0.7598, 0.633], ["N", 0.7602, 0.8763, 0.2987], ["O", 0.2817, 0.3864, 0.2266], ["Al", 0.6018, 0.4783, 0.4552], ["O", 0.7307, 0.9431, 0.4862], ["Mg", 0.5144, 0.7272, 0.7274], ["O", 0.3981, 0.0354, 0.3783], ["Mg", 0.7265, 0.8728, 0.8318], ["Al", 0.4164, 0.3066, 0.5505], ["O", 0.4254, 0.8453, 0.5062], ["O", 0.4374, 0.1702, 0.7243], ["N", 0.182, 0.1618, 0.3823], ["Mg", 0.7541, 0.2409, 0.8243], ["N", 0.49, 0.1901, 0.557], ["O", 0.5899, 0.9302, 0.7005], ["O", 0.3197, 0.5351, 0.4209], ["O", 0.5576, 0.8328, 0.2096], ["Mg", 0.1258, 0.5426, 0.4264], ["O", 0.0425, 0.5282, 0.4985], ["O", 0.3031, 0.591, 0.7189], ["O", 0.2672, 0.854, 0.8822], ["N", 0.6, 0.9882, 0.5933], ["N", 0.907, 0.8561, 0.842], ["Mg", 0.7919, 0.0408, 0.6571], ["Al", 0.8225, 0.2541, 0.3951], ["Mg", 0.5786, 0.4155, 0.3209], ["Mg", 0.4231, 0.6594, 0.8319], ["N", 0.0803, 0.8702, 0.3542], ["O", 0.7856, 0.6128, 0.3359], ["Al", 0.4368, 0.0333, 0.3053], ["Mg", 0.9114, 0.7492, 0.4023], ["O", 0.3349, 0.5606, 0.5593], ["Mg", 0.6615, 0.2624, 0.5092], ["N", 0.5988, 0.0187, 0.2918], ["Al", 0.597, 0.894, 0.5338], ["Al", 0.2485, 0.3117, 0.8312], ["O", 0.9612, 0.0706, 0.6145], ["N", 0.2131, 0.2983, 0.6721], ["O", 0.9344, 0.3293, 0.8643], ["Al", 0.9538, 0.1401, 0.7794], ["O", 0.6045, 0.7314, 0.5447], ["N", 0.7592, 0.3301, 0.342], ["Al", 0.9794, 0.3632, 0.5339], ["N", 0.0475, 0.3331, 0.7631], ["Al", 0.2759, 0.2015, 0.3151], ["O", 0.3368, 0.3853, 0.7703], ["Mg", 0.0453, 0.8268, 0.6235], ["Al", 0.3839, 0.6752, 0.3719], ["O", 0.5335, 0.7077, 0.649], ["O", 0.2603, 0.9955, 0.7933], ["Al", 0.6845, 0.8234, 0.4326], ["Mg", 0.3775, 0.7827, 0.2495], ["O", 0.2548, 0.7289, 0.3899], ["O", 0.7295, 0.3871, 0.6536], ["O", 0.5387, 0.3793, 0.3982], ["O", 0.8497, 0.7072, 0.602], ["Mg", 0.9271, 0.0584, 0.4633], ["Mg", 0.3446, 0.3602, 0.4092], ["Al", 0.9037, 0.4051, 0.6282], ["O", 0.3628, 0.3846, 0.3268], ["Mg", 0.7974, 0.6832, 0.7971], ["Al", 0.4319, 0.1798, 0.7993], ["Mg", 0.6409, 0.1969, 0.6117], ["O", 0.5858, 0.3742, 0.7918], ["O", 0.5048, 0.4552, 0.5972], ["Mg", 0.0691, 0.2699, 0.3605], ["O", 0.2437, 0.4705, 0.8492], ["Al", 0.9095, 0.5648, 0.4769], ["Mg", 0.5706, 0.2219, 0.3893], ["Al", 0.0003, 0.6173, 0.7426], ["O", 0.0748, 0.1644, 0.8304], ["O", 0.9068, 0.7595, 0.2435], ["O", 0.5478, 0.1164, 0.8257], ["Mg", 0.5827, 0.0138, 0.7651], ["O", 0.1225, 0.0988, 0.2754], ["Al", 0.6716, 0.9489, 0.3427], ["Al", 0.4013, 0.5068, 0.2768], ["Al", 0.6872, 0.3992, 0.7277], ["O", 0.0489, 0.343, 0.2915], ["O", 0.7737, 0.0639, 0.8031], ["O", 0.048, 0.5943, 0.3141], ["O", 0.4385, 0.4023, 0.4891], ["Al", 0.1008, 0.8816, 0.5066], ["O", 0.8614, 0.8997, 0.4101], ["O", 0.1699, 0.8363, 0.5608], ["O", 0.9387, 0.7351, 0.4855], ["Al", 0.4953, 0.611, 0.5924], ["H", 0.1199, 0.6305, 0.2042], ["H", 0.8902, 0.7656, 0.2069], ["H", 0.5658, 0.763, 0.1895], ["H", 0.3294, 0.3768, 0.1966], ["H", 0.904, 0.8132, 0.8779], ["H", 0.5785, 0.8111, 0.9178], ["H", 0.2056, 0.7684, 0.9004], ["H", 0.9567, 0.259, 0.8762]]}, "definitions": "The barrier for holes is the channel's valence edge less the insulator's, and that for electrons is the insulator's conduction edge less the channel's. By our own rule, the glass's valence edge passes over one filled level for every 20 anions, which in oxides usually puts it 0.2 to 0.7 eV under the highest, and with nitrogen can put it further. Its conduction edge passes over up to as many empty levels that are spread over fewer than ten atoms.", "run_times": ["r²SCAN and HSE06 on the channel in our DFT code, 2 runs (3 to 12 atoms): 22 to 28 s each on 16 vCPUs (AMD EPYC, Intel Xeon).", "melt, quench and vibrations of the glass with PET-MAD, 6 runs (128 atoms): 2,380 to 2,779 s each on 4 vCPUs (AMD EPYC).", "r²SCAN relaxation of the glass in our DFT code, 6 runs (128 atoms): 133 to 356 s each on 16 vCPUs (AMD EPYC).", "levels of the glass in our DFT code, once with HSE06 and twice with dielectric-dependent PBE0, 6 runs (128 atoms): 205 to 365 s each on 16 vCPUs (AMD EPYC, Intel Xeon).", "melt and quench of the film with PET-MAD, 16 runs (157 atoms): 1,321 to 4,149 s each on 4 vCPUs (AMD EPYC, Intel Xeon).", "relaxation of the sheet on the film with PET-MAD and D3, 16 runs (193 atoms): 454 to 934 s each on 4 vCPUs (AMD EPYC, Intel Xeon).", "r²SCAN+rVV10 relaxation of the stack in our DFT code, 16 runs (193 atoms): 60 to 250 s each on 16 vCPUs (AMD EPYC, Intel Xeon)."]}